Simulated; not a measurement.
{"formula": "NiAuZn3", "space_group": "P2_1/m", "property": "plasma frequency and Fermi velocity", "method": {"name": "r²SCAN", "program": "The DFT code and BoltzTraP2 26.3.1", "known_error": "In our tests on 28 metals, its plasma frequencies missed the measured ones by 13% in the median and were mostly too high, most of all in the magnets Fe and FeSn, at 1.7 and 2.6 times the measured."}, "notes": ["BoltzTraP2 interpolated the bands from 3013 irreducible k-points. The sums over the Fermi surface are at 300 K, without spin–orbit coupling. The plasma frequency is Drude's, unscreened. All electrons are taken to have one mean free path λ, which isn't calculated. Correlations that make electrons heavier are left out."], "structure": {"cell": {"a": 5.959, "b": 3.708, "c": 6.24, "beta": 93.87}, "sites": [["Ni", "2e", 0.237, 0.25, 0.2781], ["Au", "2e", 0.6685, 0.25, 0.0573], ["Zn", "2e", 0.0339, 0.25, 0.8465], ["Zn", "2e", 0.4693, 0.25, 0.6499], ["Zn", "2e", 0.8518, 0.25, 0.459]], "relaxed_in": "r²SCAN", "starting_structure": "a calculated one from the Alexandria database"}, "values": {"plasma_frequency_eV": 6.04, "rms_fermi_velocity_1e5_m_per_s": 8.32, "resistivity_times_mean_free_path_1e-16_ohm_m2": 11.7, "lowest_plasma_frequency_eV": 5.0, "highest_plasma_frequency_eV": 6.79, "resistivity_times_mean_free_path_along_best_axis_1e-16_ohm_m2": 9.76, "resistivity_times_mean_free_path_along_worst_axis_1e-16_ohm_m2": 16.0}, "ground_state": {"method": "r²SCAN", "program": "dft", "energy_above_hull_meV_per_atom": 60, "magnetic_order": "none"}, "notes_on_the_results": {"notes": ["The plasma frequency is 6.79 eV at 10° from [101], 6.20 along b and 5.00 at 8° from [10−1], with a root mean square of 6.04. On their own k-mesh, these sums have 0.28 states per eV and atom at the Fermi level.", "The resistivity times λ is 9.76 × 10⁻¹⁶ Ω m² at 10° from [101], 11.0 along b and 16.0 at 7° from [10−1], with a harmonic mean of 11.7."]}, "run_times": {"this_property": ["r²SCAN single point with band energies, 8 runs (10 atoms, 336 k-points): from 18 s (bands at 402 k-points) to 55 s (bands at 1,507 k-points) on 16 vCPUs (Intel Xeon), summing to 4.2 min.", "BoltzTraP2, band interpolation and Boltzmann transport, 4 runs (10 atoms, 6 bands): from 9 s (155 irreducible k-points) to 53 s (3,013 irreducible k-points) on 4 vCPUs (AMD EPYC), summing to 86 s.", "Together these used 73 vCPU-minutes."]}}